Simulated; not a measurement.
{"material": "amorphous SiO₂/largely crystalline HfO₂ with an oxide layer of 50% Dy and 50% Sr", "family": "dipole layers between amorphous silica and largely crystalline hafnia", "design": {"dopant": "Dy", "codopant": "Sr", "share": 50}, "added_cations_1e14_per_cm2": {"Dy": 3.63, "Sr": 3.63}, "method": "Learned potentials made this structure. NEP89 quenched the two films, and PET-MAD relaxed them, and then, with every mass set to 25 u, melted the middle of the stack at 5000 K, held it at 3200 K for 4.5 ps, cooled it to 1400 K in 9 ps and then to 100 K, and relaxed it. r²SCAN in our DFT code at 500 eV (PAW, Γ point, dipole correction) then relaxed it for up to 12 steps, towards 0.12 eV/Å. Atoms tagged 0 stayed where the potentials put them, and those tagged 2 moved as one body. The undoped stacks' and crystalline oxides' values were calculated beforehand in our DFT code, with the same PAW files. A threshold shift is the vacuum step of a blank, which is the same stack with a layer of HfO₂, less this stack's. The learned potential is poor for open 4f shells, so it melted Y in place of Dy, and only the DFT relaxation tells the two apart. There Dy is trivalent, with its 4f electrons held in the core, so their levels are left out of the gap.", "check_against_measurements": "This method missed its check: for six elements, differences between mean shifts were 0.32 V off, where 0.25 was allowed and predicting no change gives 0.44. That supports a large change's direction, and not its size. The other quantities are unchecked. Measured with Dy alone, in other stacks: about −0.25 V from a 1 nm cap, of which an unknown share reached the interface (Van Elshocht et al., Journal of Vacuum Science and Technology B 27, 209, 2009). Measured with Sr alone, in other stacks: the most negative of five caps of unknown dose (Kirsch et al., Applied Physics Letters, 2008), whose shifts were 0.25 to 0.6 V in size (Sivasubramani et al., VLSI Symposium 2007).", "limits": "There is no silicon channel, gate metal or fixed charge, and the layer was put at the interface by hand. The potentials have no explicit long-range electrostatics. PET-MAD's energies favour large dipoles more than r²SCAN's do, so it probably exaggerates differences between layers. The slab's free faces can set its gap. The melt's height is fixed by an assumed volume for each oxide, which the added thickness mostly repeats.", "note": "This is one small glass. Its step scatters from glass to glass by 0.6 to 1.2 V, depending on the layer, so only the mean of many is a prediction. A state's shares are as our DFT code divides it among the atoms, and another division would give other shares.", "caution": "Some of these results are doubtful; see the notes after them.", "zero_of_the_shifts": "The blank only adds HfO₂ to HfO₂, which should shift nothing, yet its vacuum step lies 0.26 ± 0.05 V from that of the stack with no layer, for an unknown cause. So the zero of these shifts is unsure by about that much, and those from the blank were mostly more negative than the measured ones.", "threshold_shift_of_all_cells_V": {"mean": -0.905, "standard_error": 0.085, "cells": 127, "mean_from_the_stack_with_no_layer": -0.65}, "r2SCAN": {"vacuum_step_hafnia_less_silica_eV": -1.393, "slab_gap_eV": 3.902, "highest_filled_state_shares": {"O": 0.96, "Si": 0.03, "Hf": 0.0, "Dy": 0.0, "Sr": 0.01}, "lowest_empty_state_shares": {"O": 0.39, "Si": 0.0, "Hf": 0.6, "Dy": 0.0, "Sr": 0.0}, "threshold_shift_V": -0.502, "largest_force_left_eV_per_angstrom": 0.118, "dopants": {"Dy": {"effective_coordination_number": 5.19, "oxygen_bond_angstrom": 2.256, "share_of_its_oxygens_on_Si": 0.43, "share_of_its_oxygens_on_Hf": 0.57}, "Sr": {"effective_coordination_number": 5.28, "oxygen_bond_angstrom": 2.544, "share_of_its_oxygens_on_Si": 0.6, "share_of_its_oxygens_on_Hf": 0.45}}, "Si_O_Si_bridges": 41, "oxygens_on_one_Si": 14, "O_O_bonds": 0}, "structure_from_the_learned_potentials": {"cell_angstrom": [10.5, 10.5, 29.0], "elements": "O O O O Si Si O Si Si Si Si O O Si O O O O Si O O O Si O O O Si Si O Si Si Si Si O O O O Si O O O Si O Si O O O O Si O O O O O O Si Si O Si O O O O O Si O O O O Si O O Hf O O O O O O O O O O O O O O Hf O Hf O Hf O O Hf O O O O O Hf Hf O Hf O O O O O Hf O Hf Hf Hf O Hf O Hf O Hf O O O O O O Hf Hf Hf O Hf O O O Hf Hf Hf O O O O Hf Hf O Dy Sr O O O Dy O Sr O O Dy Sr O O O Dy Sr O", "tags": "111001101011111101001001001001000101011101111011100000110100111010100101112111121122211222112212121121212222222112221212121211122212112121121112111111111111111111", "positions_angstrom": [[3.494, 2.486, 11.808], [8.936, 6.877, 10.57], [5.089, 3.128, 13.969], [1.158, 9.436, 7.198], [10.282, 9.322, 8.004], [7.893, 6.273, 11.668], [6.258, 10.202, 16.752], [3.871, 9.848, 6.512], [4.985, 2.478, 12.519], [7.702, 5.45, 6.464], [3.816, 0.228, 9.387], [3.225, 5.296, 13.213], [1.705, 5.112, 11.126], [10.23, 7.843, 10.485], [4.009, 6.594, 10.842], [8.386, 2.227, 12.693], [6.388, 6.367, 6.265], [0.775, 1.556, 11.916], [8.786, 3.986, 8.857], [4.925, 8.612, 6.342], [10.261, 4.568, 9.235], [4.45, 1.598, 8.834], [5.206, 7.167, 7.026], [10.19, 9.276, 9.648], [5.641, 7.363, 8.59], [8.546, 9.056, 5.424], [7.251, 8.595, 13.392], [4.771, 2.083, 7.321], [7.656, 3.997, 5.73], [1.089, 5.37, 9.645], [1.164, 9.407, 5.586], [3.706, 4.853, 7.921], [9.131, 0.048, 5.828], [4.87, 4.925, 9.064], [3.899, 6.18, 6.985], [8.183, 3.355, 10.182], [9.299, 10.493, 7.457], [7.698, 3.328, 11.739], [6.33, 8.967, 12.069], [7.956, 7.183, 12.992], [9.624, 7.906, 7.544], [2.349, 1.271, 11.718], [6.173, 8.248, 14.531], [0.873, 7.811, 13.306], [4.942, 10.024, 10.31], [0.422, 7.996, 5.178], [5.562, 0.901, 12.457], [6.516, 6.189, 10.84], [5.281, 6.304, 9.832], [3.931, 3.467, 7.089], [6.352, 2.299, 7.188], [4.395, 0.877, 6.278], [0.125, 0.099, 5.121], [2.744, 9.601, 5.328], [7.588, 0.328, 10.678], [4.672, 0.07, 16.546], [9.46, 7.758, 5.908], [0.541, 6.334, 13.952], [7.792, 2.586, 6.535], [8.871, 6.288, 5.688], [6.085, 3.266, 11.597], [1.073, 8.968, 14.343], [0.84, 6.988, 9.684], [8.246, 1.367, 5.545], [6.193, 10.421, 11.293], [8.867, 2.793, 7.746], [4.337, 1.522, 16.037], [2.251, 5.004, 8.619], [7.91, 5.144, 8.07], [2.832, 6.042, 11.857], [3.472, 9.816, 8.1], [2.493, 0.554, 10.227], [1.063, 2.903, 17.084], [5.512, 5.946, 19.67], [1.441, 9.544, 23.876], [5.537, 3.614, 18.437], [2.309, 3.222, 15.427], [8.361, 4.462, 18.178], [8.342, 7.875, 18.285], [6.684, 6.045, 23.879], [3.051, 9.552, 20.201], [2.763, 4.125, 18.157], [1.756, 7.793, 22.06], [9.499, 9.548, 23.827], [9.496, 6.053, 23.834], [8.365, 2.587, 20.208], [10.044, 2.495, 15.948], [5.536, 0.796, 23.448], [4.286, 4.303, 21.866], [8.128, 6.049, 22.357], [5.645, 9.409, 20.099], [4.46, 7.738, 19.725], [4.286, 0.796, 21.861], [7.012, 4.298, 22.063], [7.074, 6.182, 18.425], [7.011, 0.797, 22.063], [3.054, 6.089, 20.164], [4.242, 6.056, 23.824], [8.3, 6.065, 20.236], [0.644, 4.969, 16.538], [5.54, 4.297, 23.451], [4.467, 0.667, 19.842], [7.01, 7.798, 22.066], [4.075, 4.294, 19.647], [1.759, 0.796, 22.059], [9.538, 0.797, 21.873], [9.498, 2.547, 23.828], [6.685, 9.548, 23.879], [1.757, 4.3, 22.054], [2.874, 9.545, 22.343], [4.243, 9.548, 23.816], [9.725, 0.956, 19.679], [1.937, 9.603, 18.396], [0.294, 0.795, 23.454], [9.537, 4.3, 21.874], [5.536, 7.797, 23.452], [0.426, 9.839, 19.784], [0.294, 4.296, 23.455], [0.27, 6.014, 19.581], [0.291, 7.794, 23.458], [5.883, 7.917, 18.145], [1.44, 6.042, 23.877], [8.436, 9.641, 20.201], [1.441, 2.549, 23.87], [7.038, 2.832, 16.308], [3.441, 2.43, 20.229], [7.264, 2.628, 18.244], [2.877, 6.047, 22.346], [8.126, 9.547, 22.355], [4.243, 2.548, 23.815], [9.607, 4.423, 19.797], [6.685, 2.547, 23.875], [8.531, 0.776, 18.086], [3.276, 7.894, 18.084], [8.128, 2.547, 22.354], [9.827, 7.919, 19.632], [2.875, 2.549, 22.341], [6.226, 1.102, 19.103], [0.165, 2.782, 19.062], [9.539, 7.794, 21.873], [3.903, 9.453, 15.646], [1.986, 5.112, 14.834], [7.051, 9.64, 18.63], [4.286, 7.796, 21.863], [4.853, 3.582, 16.013], [1.94, 0.627, 14.944], [3.906, 10.495, 18.022], [8.318, 9.794, 13.571], [0.645, 8.089, 18.05], [1.859, 6.181, 18.01], [2.824, 0.254, 12.847], [8.139, 0.961, 15.335], [8.193, 4.806, 12.301], [2.239, 7.496, 12.37], [9.389, 0.438, 11.861], [8.766, 4.598, 15.519], [6.4, 5.749, 16.578], [1.373, 0.805, 17.468], [3.332, 5.96, 15.968], [4.969, 7.479, 16.194], [4.084, 8.935, 13.125], [10.434, 8.383, 12.011]]}, "structure_after_r2SCAN": {"cell_angstrom": [10.5, 10.5, 29.0], "elements": "O O O O Si Si O Si Si Si Si O O Si O O O O Si O O O Si O O O Si Si O Si Si Si Si O O O O Si O O O Si O Si O O O O Si O O O O O O Si Si O Si O O O O O Si O O O O Si O O Hf O O O O O O O O O O O O O O Hf O Hf O Hf O O Hf O O O O O Hf Hf O Hf O O O O O Hf O Hf Hf Hf O Hf O Hf O Hf O O O O O O Hf Hf Hf O Hf O O O Hf Hf Hf O O O O Hf Hf O Dy Sr O O O Dy O Sr O O Dy Sr O O O Dy Sr O", "tags": "111001101011111101001001001001000101011101111011100000110100111010100101112111121122211222112212121121212222222112221212121211122212112121121112111111111111111111", "positions_angstrom": [[3.463, 2.547, 11.679], [8.904, 6.894, 10.596], [5.014, 3.197, 13.853], [1.158, 9.436, 7.198], [10.282, 9.322, 8.004], [7.85, 6.306, 11.69], [6.086, 10.42, 16.643], [3.871, 9.848, 6.512], [4.938, 2.526, 12.418], [7.702, 5.45, 6.464], [3.787, 0.242, 9.374], [3.178, 5.423, 13.222], [1.688, 5.161, 11.121], [10.19, 7.866, 10.466], [3.975, 6.657, 10.823], [8.336, 2.239, 12.672], [6.388, 6.367, 6.265], [0.729, 1.626, 11.866], [8.786, 3.986, 8.857], [4.925, 8.612, 6.342], [10.264, 4.568, 9.225], [4.45, 1.598, 8.834], [5.206, 7.167, 7.026], [10.161, 9.294, 9.635], [5.641, 7.363, 8.59], [8.546, 9.056, 5.424], [7.203, 8.66, 13.383], [4.771, 2.083, 7.321], [7.656, 3.997, 5.73], [1.08, 5.388, 9.633], [1.164, 9.407, 5.586], [3.706, 4.853, 7.921], [9.131, 0.048, 5.828], [4.856, 4.939, 9.078], [3.899, 6.18, 6.985], [8.209, 3.366, 10.192], [9.299, 10.493, 7.457], [7.67, 3.355, 11.723], [6.338, 9.016, 12.021], [7.887, 7.216, 13.021], [9.624, 7.906, 7.544], [2.301, 1.345, 11.64], [6.083, 8.383, 14.493], [0.803, 7.918, 13.242], [4.896, 10.03, 10.313], [0.422, 7.996, 5.178], [5.528, 0.953, 12.389], [6.479, 6.216, 10.86], [5.256, 6.328, 9.835], [3.931, 3.467, 7.089], [6.352, 2.299, 7.188], [4.395, 0.877, 6.278], [0.125, 0.099, 5.121], [2.744, 9.601, 5.328], [7.564, 0.379, 10.621], [4.501, 0.279, 16.433], [9.46, 7.758, 5.908], [0.411, 6.446, 13.836], [7.792, 2.586, 6.535], [8.871, 6.288, 5.688], [6.067, 3.304, 11.522], [1.013, 9.072, 14.278], [0.8, 7.004, 9.672], [8.246, 1.367, 5.545], [6.176, 10.46, 11.242], [8.867, 2.793, 7.746], [4.182, 1.755, 15.993], [2.251, 5.004, 8.619], [7.91, 5.144, 8.07], [2.792, 6.126, 11.842], [3.472, 9.816, 8.1], [2.442, 0.58, 10.176], [0.885, 3.078, 16.994], [5.288, 6.166, 19.548], [1.224, 9.766, 23.747], [5.349, 3.851, 18.32], [2.162, 3.387, 15.355], [8.164, 4.673, 18.048], [8.133, 8.081, 18.166], [6.466, 6.268, 23.75], [2.83, 9.766, 20.073], [2.531, 4.318, 18.071], [1.538, 8.016, 21.931], [9.282, 9.771, 23.698], [9.278, 6.275, 23.705], [8.148, 2.811, 20.075], [9.882, 2.675, 15.834], [5.319, 1.018, 23.319], [4.069, 4.525, 21.737], [7.911, 6.272, 22.228], [5.424, 9.635, 19.988], [4.238, 7.956, 19.6], [4.068, 1.018, 21.732], [6.794, 4.52, 21.934], [6.859, 6.383, 18.312], [6.793, 1.02, 21.934], [2.834, 6.313, 20.027], [4.024, 6.278, 23.696], [8.077, 6.268, 20.11], [0.457, 5.145, 16.423], [5.322, 4.52, 23.322], [4.246, 0.882, 19.711], [6.792, 8.02, 21.937], [3.861, 4.508, 19.517], [1.542, 1.018, 21.93], [9.321, 1.02, 21.744], [9.28, 2.77, 23.699], [6.467, 9.77, 23.75], [1.539, 4.522, 21.925], [2.656, 9.768, 22.214], [4.025, 9.771, 23.687], [9.508, 1.167, 19.569], [1.725, 9.796, 18.272], [0.076, 1.018, 23.325], [9.32, 4.522, 21.745], [5.318, 8.019, 23.323], [0.213, 10.061, 19.651], [0.077, 4.519, 23.326], [0.049, 6.225, 19.454], [0.074, 8.017, 23.329], [5.68, 8.128, 18.047], [1.223, 6.265, 23.748], [8.224, 9.862, 20.078], [1.223, 2.772, 23.742], [6.876, 3.036, 16.187], [3.231, 2.647, 20.102], [7.056, 2.84, 18.124], [2.659, 6.27, 22.217], [7.909, 9.77, 22.226], [4.026, 2.77, 23.686], [9.397, 4.638, 19.669], [6.467, 2.769, 23.746], [8.325, 0.991, 17.968], [3.071, 8.096, 17.943], [7.911, 2.769, 22.225], [9.612, 8.136, 19.502], [2.658, 2.771, 22.212], [6.0, 1.323, 18.982], [-0.04, 2.982, 18.955], [9.321, 8.017, 21.744], [3.777, 9.668, 15.496], [1.829, 5.257, 14.773], [6.831, 9.858, 18.525], [4.068, 8.018, 21.734], [4.723, 3.801, 15.861], [1.789, 0.805, 14.807], [3.713, 10.663, 17.897], [8.286, 9.849, 13.552], [0.428, 8.292, 17.935], [1.645, 6.385, 17.896], [2.793, 0.369, 12.793], [7.993, 1.136, 15.242], [8.144, 4.831, 12.319], [2.169, 7.588, 12.308], [9.353, 0.454, 11.826], [8.609, 4.808, 15.394], [6.18, 5.944, 16.473], [1.197, 0.993, 17.328], [3.14, 6.133, 15.916], [4.751, 7.671, 16.116], [4.043, 9.044, 13.012], [10.36, 8.481, 11.969]]}, "notes_on_the_results": {"known_limit": "Where our DFT code holds a lanthanide's 4f shell in the core, it uses pslibrary's PAW files with an added f projector. That projector was set by agreement with VASP, so a repeat in VASP isn't wholly independent. "}, "run_times": ["melt and quench of 2 cells with the learned potential PET-MAD, 64 runs (162 atoms): 2,756 to 5,917 s each on 4 vCPUs (AMD EPYC, Intel Xeon).", "r²SCAN relaxation in our DFT code, 128 runs (162 atoms): 117 to 657 s each on 16 vCPUs (AMD EPYC, Intel Xeon).", "HSE06 single point in our DFT code, 3 runs (162 atoms): 577 to 1,061 s each on 16 vCPUs (AMD EPYC, Intel Xeon)."]}